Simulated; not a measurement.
{"formula": "Hf3NiP2", "space_group": "Pnma", "property": "orbital make-up of the electronic states", "method": {"name": "r²SCAN, with Löwdin's projections of the states", "program": "our DFT code", "known_error": "In our tests on 61 crystals, our DFT code and VASP agreed within 0.05 eV on a centre and 1 point on a share nine times in ten, but another choice of orbitals often changes a share by 10 to 60% of itself, and typically moves a centre by 0.1 eV, or by 0.3 for an early metal's d and 0.7 for a metal's p."}, "notes": ["Our DFT code projects the states on free atoms' orbitals, made orthogonal by Löwdin's method, and our own script averages over energy, so counts and shares are approximate.", "A shell's centre is the mean energy of the middle 80% of its filled states, over all its element's atoms, and its marks are the means around their 10% and 90% points. Its count includes its share of the bonds, so a formally empty shell has one too.", "Energies are from the Fermi level, and states are counted down to −12 eV, or −17 for Hf 5d and P 3p. A shell may have gaps between its marks, so its centre is a mean and needn't be a level. Weight in a distant band can pull a mark far out, and the centre too.", "Densities of states are of both spins, and are converged to about 5%, except beside narrow peaks and in dips. Those at the Fermi level are averaged over about 0.1 eV, so beside a steep edge they take in its tail.", "The rest of the states lies in shells that aren't named, such as most elements' outer s, or in no orbital, as between the atoms. Most metals' empty p shells aren't projected on, so their neighbours' counts and shares take in part of that weight.", "These states are calculated without spin–orbit coupling, which would split Hf 5d."], "structure": {"cell": {"a": 10.374, "b": 3.612, "c": 10.35}, "sites": [["Hf", "4c", 0.0528, 0.25, 0.1212], ["Hf", "4c", 0.2037, 0.25, 0.7953], ["Hf", "4c", 0.3784, 0.25, 0.066], ["Ni", "4c", 0.129, 0.25, 0.3783], ["P", "4c", 0.3104, 0.25, 0.4954], ["P", "4c", 0.4712, 0.25, 0.812]], "relaxed_in": "r²SCAN", "starting_structure": "a calculated one from the Alexandria database"}, "values": {"filled_shells": {"Hf 5d": {"electrons_per_atom": 3.2, "centre_eV": -2.74, "lower_mark_eV": -7.9, "upper_mark_eV": -0.4}, "Ni 3d": {"electrons_per_atom": 8.8, "centre_eV": -2.86, "lower_mark_eV": -5.0, "upper_mark_eV": -1.3}, "P 3p": {"electrons_per_atom": 3.7, "centre_eV": -4.82, "lower_mark_eV": -6.7, "upper_mark_eV": -2.1}}, "states_at_the_fermi_level_per_eV_per_atom": 0.44, "mean_states_per_eV_per_atom_in_ranges_from_the_fermi_level": {"−1.5 to 0 eV": 0.61, "−0.3 to 0 eV": 0.57, "0 to 0.3 eV": 0.37, "0 to 1.5 eV": 0.41}, "shares_at_the_fermi_level_percent": {"Hf 5d": 70, "Ni 3d": 15, "P 3p": 6, "the rest": 9}, "states_at_the_fermi_level_per_eV_per_atom_of_its_element": {"Hf 5d": 0.61, "Ni 3d": 0.4, "P 3p": 0.079}}, "ground_state": {"method": "r²SCAN", "program": "our DFT code", "energy_above_hull_meV_per_atom": 43, "magnetic_order": "none"}, "notes_on_the_results": {"notes": ["Within 1.5 eV of the Fermi level the density of states, per eV and atom and averaged over about 0.1 eV, is highest (0.83) at the lower end of that range. Within 1.5 eV of the Fermi level it is lowest (0.25) at +0.85 eV."]}, "run_times": {"this_property": ["Our DFT code, r²SCAN single point with density of states (24 atoms, 160 k-points, 882-point k-mesh for the density of states): 3.8 min on 16 vCPUs (Intel Xeon)."]}}